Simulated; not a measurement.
{"formula": "Ti3Cu3O", "space_group": "Fd-3m", "property": "dilute substitutional solute", "of": {"solute": "Nb"}, "method": {"name": "r²SCAN supercell, relaxed in a fixed cell and corrected for its strain", "program": "dft", "known_error": "In pure non-magnetic metals, plain r²SCAN missed 22 measured heats of solution by 0.13 eV on average and up to 0.5, 32 changes of volume by 0.6 Å³ and up to 3.8, with transition metals' the worst, and 18 bindings with a vacancy by 0.07 eV and up to 0.2, and all three heats at saturation were 0.3 to 0.7 eV too high; no compound was checked; no magnet was checked in this functional."}, "notes": ["One atom of Nb took the place of one of Ti or Cu or O in a ferromagnetic supercell of 112 atoms that repeats every 11.2 Å, and the atoms were relaxed in the fixed cell. Each of four unlike sites was calculated.", "An element's sites are numbered in the order in which the structure lists them.", "The remaining notes are on the crystal's structure and ground state.", "r²SCAN binds monovalent Cu in oxides too weakly against divalent Cu and the metal, by about 0.1 eV for each Cu atom in our test against measurement. So it makes Cu₂O unstable against CuO and Cu, though the real one is stable."], "caution": "Some of these results are doubtful; see the notes after them.", "values": {"replaces": "Ti", "heat_of_solution_from_its_element_eV": 0.48, "chemical_potential_of_the_replaced_atom_for_that_heat_from_its_element_eV": -0.38, "heat_of_solution_at_saturation_eV": 0.5, "change_of_volume_Å3_per_solute_atom": 2.1}, "structure": {"origin_choice": 2, "cell": {"a": 11.167}, "sites": [["Ti", "48f", 0.4389, 0.125, 0.125], ["Cu", "16c", 0, 0, 0], ["Cu", "32e", 0.2087, 0.2087, 0.2087], ["O", "16d", 0.5, 0.5, 0.5]], "relaxed_in": "r²SCAN", "starting_structure": "a measured one from the Crystallography Open Database"}, "ground_state": {"method": "r²SCAN", "program": "dft", "energy_above_hull_meV_per_atom": 5, "magnetic_order": "ferromagnetic"}, "notes_on_the_results": {"notes": ["Its heat of solution on Ti is 0.48 eV, counted from bcc Nb (space group Im-3m). That is for the growth of the host that favours the solute most, with a chemical potential, counted from the element at 0 K, of −0.38 eV for Ti, in equilibrium with solid TiCu₄ from the Materials Project, solid TiO from the Materials Project and solid Ti₄Cu₂O from the Materials Project. The heat would be 0.68 eV on Cu1, 0.72 eV on Cu2 and 3.43 eV on O, in the growth that favours each. At saturation the heat on Ti is 0.50 eV, with chemical potentials, counted from the elements at 0 K, of −0.02 eV for Nb and −0.38 eV for Ti, in equilibrium with solid TiCu₄ from the Materials Project, solid TiO from the Materials Project, solid Ti₄Cu₂O from the Materials Project and solid NbCu₂ (structure by analogy). That heat depends on how stable solid NbCu₂ really is, for which only a predicted structure was used. The higher the heat at saturation, the less dissolves.", "With the Nb on Ti, relaxing moves the nearest atoms: 2 O by 0.07 Å outwards. The Nb ends 0.05 Å off the site, and as nearest neighbours has 2 O at 2.14 Å. By the cell's stress and the host's bulk modulus, each atom of Nb would swell the crystal by 2.1 Å³, or 17% of a mean atom's volume. The Nb has next to no moment. It changes the crystal's net moment by −0.64 μB.", "On Cu1 the Nb would change the volume by +6.8 Å³, and has 6 Cu at 2.52 Å and 6 Ti at 2.93 Å. On Cu2 it would change the volume by +6.9 Å³, and has 6 Cu at 2.48 to 2.60 Å and 6 Ti at 2.73 to 2.93 Å. On O it would change the volume by +16.0 Å³, ends 0.74 Å off the site, and has 6 Ti at 2.32 to 2.64 Å.", "No site between the atoms was calculated. Each cell was relaxed again after the Nb had been pushed 0.3 Å off its place, so that no symmetry could hold it. That lowered the cell's energy by 0.50 eV for the lone Nb on O, and the results above are for that form. A lower form may still have been missed. Zero-point motion and the entropy of vibrations are left out.", "The remaining notes are on the crystal's structure and ground state.", "DFT often gives a metal weak moments that the real one lacks, so this one's may not be real."]}, "run_times": {"this_property": ["Choice of a supercell, 2 runs: 1 s each on 16 vCPUs (AMD EPYC).", "r²SCAN single point (28 atoms, 432 k-points, spin-polarised): 24 s on 16 vCPUs (AMD EPYC).", "r²SCAN single point, 16 runs (spin-polarised): from 27 s (28 atoms, 432 k-points) to 15 min (112 atoms, 108 k-points) on 16 vCPUs (AMD EPYC), summing to 78 min.", "r²SCAN single point (112 atoms, 108 k-points, spin-polarised): 30 min on 32 vCPUs (Intel Xeon).", "r²SCAN relaxation in a fixed cell, 10 runs (112 atoms, 3×3×3 k-mesh, spin-polarised): from 1.9 min (4 steps) to 14 min (6 steps) on 16 vCPUs (AMD EPYC), summing to 53 min.", "r²SCAN relaxation in a fixed cell, 3 runs (112 atoms, 3×3×3 k-mesh, spin-polarised): from 9.0 min (6 steps) to 10 min (7 steps) on 32 vCPUs (AMD EPYC), summing to 29 min.", "Together these used 66 vCPU-hours.", "Its runs, timed or not, include those on the perfect crystal, but not any shared ones behind its elements' energies and its competing phases."]}}